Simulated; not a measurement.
{"formula": "CaZn2N2", "space_group": "P-3m1", "property": "surface energy and band edges", "of": {"face": "(0 1 -1 1)", "termination": "N, with CaZn2 at 1.08 Å beneath it as cut"}, "method": {"name": "r²SCAN on a slab, with HSE06 for the band edges that are marked so", "program": "dft", "known_error": "In our tests on ten faces, ionisation energies were on average 0.4 eV off in HSE06 and 0.8 in r²SCAN, and up to 1.1 and 1.7 too low (MgO), and seven faces' affinities 0.3 and 0.4 eV off on average, and up to 0.9 and 1.2; the surface energy is untested."}, "notes": ["The band edges are the crystal's own, and leave out the face's states in the gap.", "The cut breaks 17.4 Ca–N (2.53 Å) and 8.7 Zn–N (2.08 Å) bonds per nm², for the two new faces together.", "The slab is bare and stoichiometric. A learned potential (PET-OMat) chose its cut and starting positions, from which r²SCAN relaxed it, with its middle held. A reconstruction may have been missed.", "The remaining notes are on the crystal's structure and ground state.", "The gap in r²SCAN is typically 20 to 30% too narrow, by our tests."], "caution": "Some of these results are doubtful; see the notes after them.", "structure": {"cell": {"a": 3.44, "c": 5.977}, "sites": [["Ca", "1a", 0, 0, 0], ["Zn", "2d", "1/3", "2/3", 0.3617], ["N", "2d", "1/3", "2/3", 0.7387]], "relaxed_in": "r²SCAN", "starting_structure": "a calculated one from the Materials Project", "slab": {"atoms": 40, "thickness_A": 21.3, "surface_cell": {"a": 3.44, "b": 6.9, "gamma": 104.4}}}, "values": {"surface_energy_J_per_m2": 1.18, "ionisation_energy_eV": 3.15, "electron_affinity_eV": 2.02, "ionisation_energy_hse06_eV": 3.27, "electron_affinity_hse06_eV": 1.38, "gap_at_face_eV": 0.64, "empty_surface_states_below_conduction_bottom_eV": 0.49, "tensile_surface_stress_averaged_over_directions_N_per_m": 0.8, "outer_atoms_move_out_from_slab_middle_A": {"N": 0.11}}, "ground_state": {"method": "r²SCAN", "program": "dft", "energy_above_hull_meV_per_atom": 0, "magnetic_order": "none"}, "notes_on_the_results": {"notes": ["Relaxing moves Zn atoms by up to 1.7 Å, so the values are of a face that has rearranged, and may no longer end as it was cut.", "HSE06 changes the step in potential across the face by 0.4 eV, far more than usual, so its band edges are less sure."]}, "run_times": {"this_property": ["The learned potential PET-OMat, first guess at the structure, which DFT may not use (5 atoms): 11 s on 4 vCPUs (AMD EPYC).", "The learned potential PET-OMat, screening and relaxations of candidate slabs, 3 runs (at most 128 atoms): from 42 s (1 face) to 2.4 min (12 faces) on 16 vCPUs, summing to 4.3 min.", "r²SCAN relaxation in a fixed cell, 2 runs (25 k-points, cell with vacuum): 8 s (20 atoms, 2 steps) and 26 s (15 atoms, 4 steps) on 4 vCPUs (AMD EPYC).", "r²SCAN single point, 6 runs: from 4 s (5 atoms, 180 k-points) to 12 s (20 atoms, 36 k-points, cell with vacuum) on 4 vCPUs, summing to 45 s.", "r²SCAN single point with band energies (20 atoms, 36 k-points, bands at 19 k-points, cell with vacuum): 22 s on 4 vCPUs (Intel Xeon).", "r²SCAN single point with band energies, 2 runs (40 atoms, bands at 31 k-points, cell with vacuum): 16 s (18 k-points) and 23 s (45 k-points) on 16 vCPUs (AMD EPYC).", "HSE06 single point (5 atoms, 288 k-points): 7 s on 16 vCPUs (AMD EPYC).", "r²SCAN single point with band energies, 2 runs (5 atoms, bands at 1 k-point): 4 s (288 k-points) and 4 s (144 k-points) on 4 vCPUs (Intel Xeon).", "HSE06 single point (15 atoms, 16 k-points, cell with vacuum): 23 s on 16 vCPUs (AMD EPYC).", "r²SCAN relaxation in a fixed cell, 4 runs (cell with vacuum): from 9 s (40 atoms, 15 k-points, 3 steps) to 28 s (30 atoms, 15 k-points, 5 steps) on 16 vCPUs, summing to 74 s.", "r²SCAN single point, 3 runs (30 atoms, cell with vacuum): from 20 s (8 k-points) to 50 s (15 k-points) on 4 vCPUs (Intel Xeon), summing to 1.9 min.", "r²SCAN single point, 3 runs (cell with vacuum): from 9 s (40 atoms, 18 k-points) to 36 s (30 atoms, 45 k-points) on 16 vCPUs, summing to 61 s.", "HSE06 single point, 2 runs (30 atoms, cell with vacuum): 22 s (8 k-points) and 1.8 min (15 k-points) on 16 vCPUs.", "Together these used 2.9 vCPU-hours.", "These runs were for 3 cuts of its faces together."]}}